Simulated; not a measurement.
{"formula": "V2OF5", "space_group": "P1", "property": "orbital make-up of the electronic states", "method": {"name": "r²SCAN+U (U = 1 eV on V), with Löwdin's projections of the states", "program": "our DFT code", "known_error": "In our tests on eleven compounds of Cr to Ni, VASP's U, which acts on other orbitals than our DFT code's, gave the d states 1 to 9 points more of the valence edge, in one made the lowest empty state another band's, and moved the d states' centre up by up to 0.4 eV and the anion's p down by up to 0.6 in the five where those were compared, while another choice of orbitals often changes a share by 10 to 60% of itself."}, "notes": ["Our DFT code projects the states on free atoms' orbitals, made orthogonal by Löwdin's method, and our own script averages over energy, so counts and shares are approximate.", "A shell's centre is the mean energy of the middle 80% of its filled states, over all its element's atoms, and its marks are the means around their 10% and 90% points. Its count includes its share of the bonds, so a formally empty shell has one too.", "What a shell has below the lowest energy that is counted, as in the 2s bands of N, O and F, is left out, so its count can be short.", "Energies are from the valence-band top, and states are counted down to −12 eV. A shell may have gaps between its marks, so its centre is a mean and needn't be a level. Weight in a distant band can pull a mark far out, and the centre too.", "The U lowers the filled states of the shell that it acts on and raises the empty ones, so these figures depend on its size.", "The shares of the highest filled and the lowest empty state are means over any states that are degenerate with them. Those within 0.3 eV can differ, since a flatter band nearby can outweigh that state.", "The rest of the states lies in shells that aren't named, such as most elements' outer s, or in no orbital, as between the atoms. Most metals' empty p shells aren't projected on, so their neighbours' counts and shares take in part of that weight.", "The remaining notes are on the crystal's structure and ground state.", "In our tests on five chlorides and bromides, the gap in r²SCAN with a U was up to 1.5 eV too narrow. We have tested no fluoride, whose gap may be several eV too narrow.", "r²SCAN+U can choose the wrong magnetic order, or give one to a crystal that really has none."], "caution": "The crystal's structure or ground state is in some doubt; see the notes after the results.", "values": {"filled_shells": {"V 3d": {"electrons_per_atom": 2.9, "centre_eV": -3.27, "lower_mark_eV": -6.7, "upper_mark_eV": -0.3}, "O 2p": {"electrons_per_atom": 4.6, "centre_eV": -4.01, "lower_mark_eV": -5.9, "upper_mark_eV": -3.0}, "F 2p": {"electrons_per_atom": 5.6, "centre_eV": -5.1, "lower_mark_eV": -6.8, "upper_mark_eV": -3.6}}, "shares_within_0.3_eV_of_the_valence_band_top_percent": {"V 3d": 80, "F 2p": 16, "O 2p": 3, "the rest": 2}, "shares_within_0.3_eV_of_the_conduction_band_bottom_percent": {"V 3d": 85, "F 2p": 10, "O 2p": 4, "the rest": 2}, "shares_of_the_highest_filled_state_percent": {"V 3d": 78, "F 2p": 18, "O 2p": 3, "the rest": 1}, "shares_of_the_lowest_empty_state_percent": {"V 3d": 86, "F 2p": 11, "O 2p": 2, "the rest": 1}, "other_spins_edge_below_the_valence_band_top_eV": 2.84, "other_spins_edge_above_the_conduction_band_bottom_eV": 1.06, "top_and_bottom_have_opposite_spins": false}, "structure": {"cell": {"a": 5.129, "b": 5.314, "c": 17.016, "alpha": 83.18, "beta": 81.44, "gamma": 61.36}, "sites": [["V", "1a", 0, 0, 0], ["V", "1a", 0.0961, 0.1155, 0.6254], ["V", "1a", 0.2469, 0.2189, 0.2487], ["V", "1a", 0.3525, 0.3464, 0.8773], ["V", "1a", 0.4588, 0.4937, 0.4916], ["V", "1a", 0.6115, 0.6313, 0.1297], ["V", "1a", 0.7535, 0.7042, 0.7445], ["V", "1a", 0.8666, 0.8468, 0.3757], ["O", "1a", 0.1825, 0.1751, 0.9618], ["O", "1a", 0.2485, 0.637, 0.4182], ["O", "1a", 0.5202, 0.8977, 0.186], ["O", "1a", 0.9835, 0.4401, 0.688], ["F", "1a", 0.0162, 0.0199, 0.2873], ["F", "1a", 0.0119, 0.3822, 0.1602], ["F", "1a", 0.1996, 0.7703, 0.5669], ["F", "1a", 0.2222, 0.8016, 0.0899], ["F", "1a", 0.2612, 0.6586, 0.9405], ["F", "1a", 0.2806, 0.2484, 0.5354], ["F", "1a", 0.4546, 0.0416, 0.811], ["F", "1a", 0.4583, 0.0719, 0.3399], ["F", "1a", 0.4578, 0.4307, 0.214], ["F", "1a", 0.4799, 0.9127, 0.6642], ["F", "1a", 0.5017, 0.5367, 0.7878], ["F", "1a", 0.699, 0.292, 0.0677], ["F", "1a", 0.7, 0.6903, 0.4641], ["F", "1a", 0.7228, 0.3098, 0.5817], ["F", "1a", 0.7374, 0.141, 0.9148], ["F", "1a", 0.7738, 0.7695, 0.0371], ["F", "1a", 0.7802, 0.1656, 0.4364], ["F", "1a", 0.9361, 0.5495, 0.3112], ["F", "1a", 0.9359, 0.9551, 0.714], ["F", "1a", 0.9634, 0.565, 0.8391]], "relaxed_in": "r²SCAN+U (U = 1 eV on V)", "starting_structure": "a calculated one from the Materials Project"}, "ground_state": {"method": "r²SCAN+U", "program": "our DFT code", "energy_above_hull_meV_per_atom": 0, "magnetic_order": "ferromagnetic", "kind_of_order_is_decided_in_this_method": false}, "notes_on_the_results": {"notes": ["The remaining notes are on the crystal's structure and ground state.", "The magnetic order is undecided, since the lowest states are too close to rank with confidence.", "The electrons with a U may settle in several states, and this is the lowest that a search found in this cell."]}, "run_times": {"this_property": ["Our DFT code, r²SCAN+U single point with density of states (32 atoms, 108 k-points, 624-point k-mesh for the density of states, spin-polarised): 23 min on 16 vCPUs (Intel Xeon)."]}}